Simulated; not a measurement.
{"formula": "CeMn3Cr4O12", "space_group": "Im-3", "property": "magnetic ordering temperature, exchange couplings and magnons", "method": {"name": "r²SCAN+U (U = 1 eV on Ce, 1.7 eV on Mn and 1 eV on Cr) fit to collinear orders' energies, with a classical Monte Carlo", "program": "The DFT code and UppASD 6.0.2", "known_error": "On oxides and fluorides with a U it was mostly too low, and came within a quarter of the measured ordering temperature for 7 of 9 in our first test but only 1 of 11 in a second, where it gave 0.1 to 2 times the measured one, and it was far too high for a ferromagnetic iodide."}, "notes": ["These values belong to the calculated collinear order, which may well not be the real one, and another order would have others.", "The Curie–Weiss temperature is much rougher than an ordering temperature, and can have the wrong sign where couplings compete.", "With a U the couplings and magnons may still be too strong. Classical spins order too low, which can hide that in the temperature.", "The remaining notes are on the crystal's structure and ground state.", "In our tests on oxides, the gap in r²SCAN with a U missed measured ones by 0.5 eV on average, and was about as often too wide as too narrow.", "r²SCAN+U can choose the wrong magnetic order, or give one to a crystal that really has none."], "caution": "Some of these results are doubtful; see the notes after them.", "structure": {"cell": {"a": 7.411}, "sites": [["Ce", "2a", 0, 0, 0], ["Mn", "6b", 0, 0.5, 0.5], ["Cr", "8c", 0.25, 0.25, 0.25], ["O", "24g", 0, 0.1762, 0.3083]], "relaxed_in": "r²SCAN+U (U = 1 eV on Ce, 1.7 eV on Mn and 1 eV on Cr)", "starting_structure": "a calculated one from the Open Quantum Materials Database"}, "values": {"curie_temperature_K": null}, "ground_state": {"method": "r²SCAN+U", "program": "dft", "energy_above_hull_meV_per_atom": 13, "magnetic_order": "ferrimagnetic"}, "notes_on_the_results": {"notes": ["The fit is too poor for any of the figures below to be given as a value. Such a misfit comes from couplings of more than two spins, from orbitals that are filled differently in different orders, or from longer couplings than could be fitted.", "The couplings are from the energies of collinear orders, with the relaxed crystal held. 40 runs were made, in cells of up to 40 atoms, of which 7 are left out, for moments that changed their sizes or directions. The k-meshes have 50 to 125 points.", "They are fitted to E = −Σ J e·e over pairs of unit vectors, so a positive J favours parallel spins. There are 7 couplings, out to 5.2 Å, which take in those of longer bonds. Of the couplings, 4 are too small to tell from none, and taken as none. The fit has no separate term for 2 bonds within that reach, the shortest at 5.24 Å, so their couplings are either missing or taken in by others. The fit misses the energies by 11 meV per spin, where those energies span 76 meV per spin. The spins are Ce 1.0, Mn 4.0 and Cr 3.0 μB, by the orders' net moments. Spin–orbit coupling is left out, and the functional describes the f moments of Ce badly, so what follows may be far from the truth.", "The chief couplings in meV, each with the first atom's number of such neighbours and how their spins lie: Mn–Cr +7.8 (8 at 3.21 Å, parallel); Ce–Mn −13.6 (6 at 3.71 Å, opposed), +5.0 (12 at 5.24 Å, opposed).", "All of one atom's couplings add up to: Ce +21.4, Mn +69.6, Cr +46.9 meV. In such a sum each counts as positive where it favours this order. In the model, parallel spins lie 5.3 meV per spin above this order, with the structure held.", "Cooled in UppASD, the model ends in a spiral or canted state, 3.5 meV per spin below this order. That gain is 11.9% of the cooled state's energy. In that state the Mn–Cr pairs at 3.21 Å that are parallel in this order have a mean cosine of +0.81, and the Ce–Mn pairs at 5.24 Å that are opposed in this order have a mean cosine of +0.41. The gain is under twice what the fit misses its own energies by, so it doesn't show which state is really lower.", "In a classical Monte Carlo (UppASD) the cooled state orders at 219 K, against 318 K in mean field. That state isn't the collinear order that was calculated. The Curie–Weiss temperature is +197 K for these classical spins. In a ferrimagnet the Curie–Weiss temperature describes only the susceptibility far above the transition, and says little about the transition itself.", "With the same couplings, quantum spins that all had one S would have mean-field and Curie–Weiss temperatures (S + 1)/S times as large as these classical ones. But the model's moments differ in size, and if the real spins do too, no such factor holds."]}, "run_times": {"this_property": ["r²SCAN+U single point, 4 runs (20 atoms, 5×5×5 k-mesh, spin-polarised): 46 s to 3.3 min each on 4 vCPUs (AMD EPYC), summing to 5.8 min.", "r²SCAN+U single point, 36 runs (spin-polarised): from 21 s (20 atoms, 5×5×5 k-mesh) to 9.3 min (40 atoms, 54 k-points) on 16 vCPUs, summing to 92 min.", "UppASD, classical Heisenberg Monte Carlo temperature scan with the model's ground state (8 spins and 42 couplings per cell, supercells of some thousands of spins): 39 s on 16 vCPUs (AMD EPYC).", "Together these used 25 vCPU-hours."]}}